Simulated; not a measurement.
{"formula": "Bi2AlTe2BrCl4", "space_group": "C2/c", "property": "spin–orbit splittings at the band edges", "method": {"name": "r²SCAN with spin–orbit coupling", "program": "dft", "known_error": "In our tests on 11 semiconductors with no atom heavier than tellurium, r²SCAN's split-off energies were typically 5% under the measured ones (in Carrier and Wei, arXiv:cond-mat/0403409), while its gaps are usually too narrow, and its spin splittings have had only one test against measurement (Sakano et al., arXiv:1205.3005)."}, "notes": ["The bands, and so the gap, were made self-consistent with spin–orbit coupling, with no atom moved.", "The crystal has an inversion, which with time reversal keeps every level twofold, so no band's spins are split.", "The remaining notes are on the crystal's structure and ground state.", "The ground state's band edges weren't searched for again with spin–orbit coupling, so its gap with that may be too wide. The ground state's two gaps alone don't show whether spin–orbit coupling has inverted the bands.", "Without spin–orbit coupling, the gap in r²SCAN+rVV10 of a compound of Pb, Bi or Po can be far wider than the real one, as it is in PbTe and Bi₂Te₃.", "With spin–orbit coupling a gap in r²SCAN+rVV10 is usually too narrow, unless the bands are inverted, so it needn't be nearer the real one than the gap without."], "caution": "Some of these results are doubtful; see the notes after them.", "values": {"r²SCAN_gap_without_the_coupling_eV": 1.25, "r²SCAN_gap_with_the_coupling_eV": 0.44, "valence_top_at": "Γ", "conduction_bottom_at": "Γ", "valence_spin_splitting_meV": 0, "valence_spin_splitting_coefficient_α_eV_Å": 0, "conduction_spin_splitting_meV": 0, "conduction_spin_splitting_coefficient_α_eV_Å": 0}, "structure": {"cell": {"a": 21.138, "b": 8.539, "c": 13.392, "beta": 99.06}, "sites": [["Bi", "8f", 0.0614, 0.1273, 0.1128], ["Bi", "8f", 0.067, 0.378, 0.6124], ["Al", "8f", 0.2339, 0.3757, 0.1754], ["Te", "8f", 0.0736, 0.3729, 0.9585], ["Te", "8f", 0.0798, 0.1234, 0.4641], ["Br", "4e", 0, 0.3749, 0.25], ["Br", "4e", 0, 0.8754, 0.25], ["Cl", "8f", 0.1658, 0.13, 0.766], ["Cl", "8f", 0.1691, 0.3846, 0.2831], ["Cl", "8f", 0.2097, 0.1614, 0.0923], ["Cl", "8f", 0.2159, 0.4177, 0.5829]], "relaxed_in": "r²SCAN+rVV10", "starting_structure": "a measured one from the Crystallography Open Database"}, "ground_state": {"method": "r²SCAN+rVV10", "program": "dft", "energy_above_hull_meV_per_atom": 2, "magnetic_order": "none"}, "notes_on_the_results": {"notes": ["In so narrow a gap the coupling may have inverted the bands, which this calculation doesn't check.", "Without the coupling, neither edge is a threefold level that lies clear of the other bands, so no split-off energy is given."]}, "run_times": {"this_property": ["r²SCAN single point (40 atoms, 9 k-points): 24 s on 4 vCPUs (AMD EPYC).", "r²SCAN single point (40 atoms, 36 k-points): 19 s on 16 vCPUs (AMD EPYC).", "r²SCAN single point with band energies, 2 runs (40 atoms, 9 k-points): 14 s (bands at 10 k-points) and 40 s (bands at 42 k-points) on 16 vCPUs (AMD EPYC).", "r²SCAN+SOC single point with band energies (40 atoms, 9 k-points, with a search for the band edges over many further k-points): 53 s on 16 vCPUs (AMD EPYC).", "Together these used 35 vCPU-minutes."]}}